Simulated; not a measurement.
{"formula": "Ba2Tb2Cu2Ti2O11", "space_group": "P4/mmm", "property": "magnetic ground state among collinear orders", "method": {"name": "r²SCAN+U (U = 3 eV on Cu and 1.4 eV on Ti)", "program": "our DFT code", "known_error": "It can choose the wrong order, or give one to a crystal that really has none, and on three antiferromagnets of divalent Cu in our tests, r²SCAN with a U made the strongest coupling 1.3 to 1.9 times the measured one. Its competing phases and elements may have used one too. Put on one zero, their energies agreed within 0.13 meV per atom in nine of ten, but about one magnetic run in fifty ended in another state."}, "notes": ["The moments are spins alone, and a site's is that within a sphere whose radius is about 0.4 of its atom's shortest bond.", "Tb is calculated as trivalent, with its 4f electrons held in the core, so their moment and levels are left out. Its PAW file is pslibrary's, regenerated with an added f projector that was set by agreement with VASP.", "Tb's filled 4f level can really lie above the anions' bands, and narrow the gap greatly.", "In our tests on ten oxides and oxychlorides of divalent Cu, the gap in r²SCAN with a U missed measured ones by 0.4 eV on average, and was from 1.0 too narrow to 0.4 too wide."], "caution": "Some of these results are doubtful; see the notes after them.", "values": {"magnetic_order_without_4f_moments": "antiferromagnetic", "kind_of_order_is_decided_in_this_method": true, "net_moment_without_4f_moments_μB_per_formula_unit": 0.0, "site_moments_without_4f_moments_μB": {"Cu": [0.59, -0.59]}, "list_of_orders": [{"order": "the ground state's order (spins opposed in all of the Cu–Cu pairs at 3.30 Å, all at 3.88 Å and all at 12.39 Å)", "energy_meV_per_magnetic_atom": -168}, {"order": "spins opposed in all of the Cu–Cu pairs at 3.30 Å, all at 3.88 Å and none at 12.39 Å", "energy_meV_per_magnetic_atom": -168}, {"order": "spins opposed in none of the Cu–Cu pairs at 3.30 Å, all at 3.88 Å and all at 12.39 Å", "energy_meV_per_magnetic_atom": -163}, {"order": "spins opposed in all of the Cu–Cu pairs at 3.30 Å, half at 3.88 Å and all at 12.39 Å", "energy_meV_per_magnetic_atom": -87}, {"order": "parallel spins", "energy_meV_per_magnetic_atom": 0}]}, "structure": {"cell": {"a": 3.88, "c": 15.687}, "sites": [["Ba", "2g", 0, 0, 0.2689], ["Tb", "1a", 0, 0, 0], ["Tb", "1b", 0, 0, 0.5], ["Cu", "2h", 0.5, 0.5, 0.3965], ["Ti", "2h", 0.5, 0.5, 0.1249], ["O", "1c", 0.5, 0.5, 0], ["O", "2h", 0.5, 0.5, 0.2435], ["O", "4i", 0, 0.5, 0.1101], ["O", "4i", 0, 0.5, 0.4085]], "relaxed_in": "r²SCAN+U (U = 3 eV on Cu and 1.4 eV on Ti)", "starting_structure": "a calculated one from the Materials Project"}, "ground_state": {"method": "r²SCAN+U", "program": "our DFT code", "energy_above_hull_meV_per_atom": 37}, "notes_on_the_results": {"notes": ["By their coarse meshes of k-points, the list's energies can be several meV off.", "Spins are opposed in all of the Cu–Cu pairs at 3.25 Å and in all at 3.88 Å. The spins form (112) layers 1.1 to 1.5 Å apart, two up and two down. The pairs that O bridges at over 140° are Cu–O–Cu at 3.88 Å (169°), all opposed.", "This is the lowest state found from 12 collinear starts. The list's distances and energies, per Cu, are from rougher runs with fewer k-points, on the structure relaxed from parallel spins. With the two compared states relaxed and with the full k-points, this state lies 173 meV per Cu below parallel spins. The list leaves out further states, from −84 up. In the list, the state at 0 is a metal.", "The electrons with a U may settle in several states, and this is the lowest that a search found in this cell."]}}